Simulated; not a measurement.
{"formula": "Cu2NiMn3O8", "space_group": "R-3m", "property": "relaxed structure and formation energy", "method": {"name": "r²SCAN", "program": "dft", "known_error": "On oxides and halides in our tests, it missed measured formation enthalpies by 0.07 eV per atom and volumes by 1% on average. Its competing phases and elements may have used any of our builds. Put on one zero, their energies agreed within 0.13 meV per atom in nine of ten, but about one magnetic run in fifty ended in another state."}, "notes": ["A learned potential took the relaxation's first steps, and DFT finished it. No distortion of lower symmetry was looked for, except any that an order of spins or orbitals brings, so the crystal may be unstable against one.", "The hull is built from a list of measured and predicted phases of these elements, in the same method. Most of those were relaxed by a learned potential and then loosely by DFT, which in a few left the potential's cell as it was.", "In our tests the cohesive energies of 22 transition metals missed by 0.4 eV per atom on average, and a compound carries its elements' errors in proportion.", "A label such as O1 counts that element's sites, in the structure's order.", "Our list of phases has no other structure of this formula, so none was compared.", "The relaxed crystal is itself among the listed phases, one from the Materials Project.", "r²SCAN binds monovalent Cu in oxides too weakly against divalent Cu and the metal, by about 0.1 eV for each Cu atom in our test against measurement. So it makes Cu₂O unstable against CuO and Cu, though the real one is stable.", "r²SCAN can choose the wrong magnetic order, or give one to a crystal that really has none."], "caution": "Some of these results are doubtful; see the notes after them.", "values": {"formation_energy_eV_per_atom": -1.614, "energy_above_hull_meV_per_atom": 0, "cohesive_energy_eV_per_atom": 4.82, "band_gap_eV": 0.32, "gap_is_direct": false, "least_direct_gap_eV": 0.5, "density_g_per_cm3": 5.69, "volume_Å3_per_atom": 9.98, "magnetic_order": "ferrimagnetic", "kind_of_order_is_decided_in_this_method": true, "net_moment_μB_per_formula_unit": 7.0, "dimensions_of_bonding": 3, "is_polar": false, "nearest_neighbours_Å": {"Mn–O": 1.91, "Cu–O": 1.98, "Ni–O": 2.03}, "neighbours": {"Cu": "4 O at 1.98 Å [CuO₄ tetrahedron]", "Ni": "6 O at 2.03 Å [NiO₆ octahedron, angles 80 to 100°]", "Mn": "6 O (4 at 1.91 and 2 at 1.97 Å) [MnO₆ octahedron, angles 83 to 97°]", "O1": "3 Mn at 1.97 Å and 1 Cu at 1.98 Å", "O2": "2 Mn at 1.91 Å, 1 Cu at 1.98 Å and 1 Ni at 2.03 Å"}, "shortest_distances_of_other_pairs_Å": {"Mn–Mn": 2.9, "Ni–Mn": 2.93, "Cu–Ni": 3.4, "Cu–Mn": 3.41, "Cu–Cu": 3.56}, "lowest_mixture_of_other_formulas": [{"formula": "Cu3Mn3O8", "space_group": "P4_32_12", "share_of_atoms": 0.286, "formation_energy_eV_per_atom": -1.53, "structure_is_from": "the Materials Project"}, {"formula": "CuMn4O8", "space_group": "Pmn2_1", "share_of_atoms": 0.265, "formation_energy_eV_per_atom": -1.866, "structure_is_from": "our own calculations"}, {"formula": "Cu2NiMnO4", "space_group": "C2/c", "share_of_atoms": 0.245, "formation_energy_eV_per_atom": -1.302, "structure_is_from": "our own calculations"}, {"formula": "NiMnO3", "space_group": "R-3", "share_of_atoms": 0.204, "formation_energy_eV_per_atom": -1.746, "structure_is_from": "the Materials Project"}], "energy_above_that_mixture_meV_per_atom": -7}, "measured": ["Measured on CuNi0.5Mn1.5O4 (alloy, spinel): saturation moment per atom 0.45 μB (4.2 K)."], "structure": {"cell": {"a": 5.792, "c": 14.433}, "sites": [["Cu", "6c", 0, 0, 0.3753], ["Ni", "3a", 0, 0, 0], ["Mn", "9d", 0.5, 0, 0.5], ["O", "6c", 0, 0, 0.2384], ["O", "18h", 0.151, 0.849, 0.0941]], "relaxed_in": "r²SCAN", "before_relaxation": {"source": "a calculated one from the Materials Project", "space_group": "R-3m", "cell": {"a": 5.946, "c": 14.571}, "sites": [["Cu", "6c", 0, 0, 0.3768], ["Ni", "3a", 0, 0, 0], ["Mn", "9d", 0.5, 0, 0.5], ["O", "6c", 0, 0, 0.2418], ["O", "18h", 0.1529, 0.8471, 0.0929]]}}, "notes_on_the_results": {"notes": ["Through its 4 O, Cu shares corners with 3 Ni and 9 Mn. Through its 6 O, Ni shares edges with 6 Mn, and corners with 6 Cu. Through its 6 O, Mn shares edges with 2 Ni and 4 Mn, and corners with 6 Cu.", "The formation energy is relative to fcc Cu, ferromagnetic fcc Ni, antiferromagnetic δ-Mn (lower in r²SCAN than its usual form) and O₂ molecules.", "The band gap is indirect, from Γ to a point near k = (0, 0.37, 0.93). Both edges of the gap belong to the majority spin. The least direct gap within one spin lies at a point near k = (0, 0.35, 0.79). Here k is in the reciprocal axes of the conventional cell.", "Without a U, the gap in r²SCAN of a compound with moments on an open d shell can be several times too narrow."]}, "run_times": {"relaxation_and_ground_state": ["r²SCAN single point, 16 runs: from 7 s (14 atoms, 108 k-points, light settings) to 64 s (28 atoms, 64 k-points, spin-polarised, light settings) on 4 vCPUs, summing to 5.8 min.", "r²SCAN single point, 4 runs (28 atoms, spin-polarised, light settings): from 11 s to 19 s (both of those: 54 k-points) on 16 vCPUs (AMD EPYC), summing to 56 s.", "r²SCAN relaxation, 2 runs (14 atoms, spin-polarised): 34 s (5×5×5 k-mesh, 5 steps) and 52 s (7×7×7 k-mesh, 7 steps) on 4 vCPUs (Intel Xeon).", "r²SCAN single point, 2 runs (14 atoms, spin-polarised, light settings): 43 s (5×5×5 k-mesh) and 47 s (128 k-points) on 4 vCPUs (Intel Xeon).", "r²SCAN single point with band energies, 3 runs (14 atoms, 7×7×7 k-mesh, spin-polarised): from 30 s (bands at 35 k-points) to 84 s (bands at 102 k-points) on 4 vCPUs, summing to 3.0 min.", "Together these used 62 vCPU-minutes."]}}